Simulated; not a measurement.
{"formula": "RbGeIBr2", "space_group": "P2_1/m", "property": "relaxed structure and formation energy", "method": {"name": "r²SCAN+rVV10", "program": "dft"}, "notes": ["A learned potential took the relaxation's first steps, and DFT finished it. No distortion of lower symmetry was looked for, except any that an order of spins or orbitals brings, so the crystal may be unstable against one.", "The values with spin–orbit coupling rest on a further run, with no atom moved. All the others leave it out.", "The hull is built from a list of measured and predicted phases of these elements, in the same method. Most of those were relaxed by a learned potential and then loosely by DFT, which in a few left the potential's cell as it was.", "Our list of phases has no other structure of this formula, so none was compared.", "The gap of a halide in r²SCAN+rVV10 is typically 25 to 35% too narrow, by our tests.", "With spin–orbit coupling a gap in r²SCAN+rVV10 is usually too narrow, so it needn't be nearer the real one than the gap without."], "structure": {"cell": {"a": 6.312, "b": 7.364, "c": 7.956, "beta": 104.78}, "sites": [["Rb", "2e", 0.1943, 0.25, 0.3036], ["Ge", "2e", 0.417, 0.25, 0.8885], ["I", "2e", 0.8354, 0.25, 0.8572], ["Br", "4f", 0.3005, -0.0045, 0.6802]], "relaxed_in": "r²SCAN+rVV10", "before_relaxation": {"source": "a calculated one, made by putting other elements into a structure from the Materials Project or the Crystallography Open Database and relaxing it with the learned potential PET-OMat", "space_group": "P2_1/m", "cell": {"a": 6.404, "b": 7.709, "c": 8.779, "beta": 106.04}, "sites": [["Rb", "2e", 0.1806, 0.25, 0.3091], ["Ge", "2e", 0.4146, 0.25, 0.8649], ["I", "2e", 0.8498, 0.25, 0.8765], ["Br", "4f", 0.313, 0.0022, 0.6723]]}}, "values": {"formation_energy_eV_per_atom": -1.083, "energy_above_hull_meV_per_atom": 8, "cohesive_energy_eV_per_atom": 2.94, "band_gap_eV": 2.88, "gap_is_direct": false, "least_direct_gap_eV": 2.97, "density_g_per_cm3": 4.13, "volume_Å3_per_atom": 35.76, "magnetic_order": "none", "formation_energy_with_spin_orbit_eV_per_atom": -1.076, "band_gap_with_spin_orbit_eV": 2.75, "least_direct_gap_with_spin_orbit_eV": 2.85, "dimensions_of_bonding": 3, "is_polar": false, "nearest_neighbours_Å": {"Ge–Br": 2.49, "Ge–I": 2.72, "Rb–Br": 3.45}, "neighbours": {"Rb": "6 Br (2 at 3.45 and 4 at 3.64 Å), 3 I (1 at 3.69 and 2 at 3.89 Å) and 1 Ge at 3.91 Å", "Ge": "2 Br at 2.49 Å and 1 I at 2.72 Å [GeBr₂I trigonal pyramid]", "I": "1 Ge at 2.72 Å and 3 Rb (1 at 3.69 and 2 at 3.89 Å)", "Br": "1 Ge at 2.49 Å and 3 Rb (1 at 3.45 and 2 at 3.64 Å)"}, "lowest_mixture_of_other_formulas": [{"formula": "Rb3Ge2Br7", "space_group": "P2_1/c", "share_of_atoms": 0.686, "formation_energy_eV_per_atom": -1.329, "structure_is_from": "the Materials Project"}, {"formula": "GeI2", "space_group": "R-3m", "share_of_atoms": 0.171, "formation_energy_eV_per_atom": -0.307, "structure_is_from": "the Materials Project"}, {"formula": "RbGeI3", "space_group": "P2_12_12_1", "share_of_atoms": 0.143, "formation_energy_eV_per_atom": -0.89, "structure_is_from": "the Materials Project"}], "energy_above_that_mixture_meV_per_atom": 8}, "notes_on_the_results": {"notes": ["The formation energy is relative to bcc Rb, diamond Ge, solid I₂ and solid Br₂.", "No moments survive from a start with parallel spins.", "The band gap is indirect, from a point near k = (0.49, 0.22, −0.45) to the zone-boundary point k = (0.5, 0, 0). The least direct gap lies at a point near k = (0.5, 0, −0.17). Here k is in the reciprocal axes of the conventional cell."], "on_the_method": {"known_error": "On compounds with a large volume per atom in our tests, it missed measured formation enthalpies by 0.06 eV per atom and volumes by 1.7% on average. Its competing phases and elements may have used any of our builds. Put on one zero, their energies agreed within 0.13 meV per atom in nine of ten, but about one magnetic run in fifty ended in another state."}}, "run_times": {"relaxation_and_ground_state": ["The learned potential PET-MAD, first guess at the structure, which DFT may not use (10 atoms): 9 s on 4 vCPUs (AMD EPYC).", "r²SCAN+rVV10 single point, 2 runs (10 atoms, 24 k-points): 12 s and 21 s (spin-polarised) on 4 vCPUs (Intel Xeon).", "r²SCAN+rVV10 relaxation, 2 runs (10 atoms): 5 s (120 k-points, 2 steps) and 14 s (24 k-points, 9 steps) on 16 vCPUs.", "r²SCAN+rVV10 single point with band energies (10 atoms, 24 k-points, bands at 88 k-points): 16 s on 16 vCPUs (Intel Xeon).", "r²SCAN+rVV10 single point with band energies, 2 runs (10 atoms, 24 k-points): 16 s (bands at 8 k-points) and 31 s (bands at 23 k-points) on 4 vCPUs (Intel Xeon).", "r²SCAN+rVV10+SOC single point with band energies, 2 runs (10 atoms, 24 k-points): 12 s (bands at 16 k-points) and 21 s (with a search for the band edges over many further k-points) on 16 vCPUs (Intel Xeon).", "Together these used 24 vCPU-minutes."]}}